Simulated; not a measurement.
{"formula": "Mn3Fe", "space_group": "P4/mmm", "property": "orbital make-up of the electronic states", "method": {"name": "r²SCAN, with Löwdin's projections of the states", "program": "our DFT code", "known_error": "In our tests on 61 crystals, our DFT code and VASP agreed within 0.05 eV on a centre and 1 point on a share nine times in ten, but another choice of orbitals often changes a share by 10 to 60% of itself, and typically moves a centre by 0.1 eV, or by 0.3 for an early metal's d and 0.7 for a metal's p."}, "notes": ["Our DFT code projects the states on free atoms' orbitals, made orthogonal by Löwdin's method, and our own script averages over energy, so counts and shares are approximate.", "A shell's centre is the mean energy of the middle 80% of its filled states, over all its element's atoms, and its marks are the means around their 10% and 90% points. Its count includes its share of the bonds, so a formally empty shell has one too.", "Energies are from the Fermi level, and states are counted down to −12 eV. A shell may have gaps between its marks, so its centre is a mean and needn't be a level. Weight in a distant band can pull a mark far out, and the centre too.", "Densities of states are of both spins, and are converged to about 5%, except beside narrow peaks and in dips. Those at the Fermi level are averaged over about 0.1 eV, so beside a steep edge they take in its tail.", "The rest of the states lies in shells that aren't named, such as most elements' outer s, or in no orbital, as between the atoms. Most metals' empty p shells aren't projected on, so their neighbours' counts and shares take in part of that weight.", "The remaining notes are on the crystal's structure and ground state.", "r²SCAN puts the magnetic metals Cr, Fe and Co too low in energy beside many of their compounds, so one that has been made can seem unstable, most of all where that element is among its competing phases.", "r²SCAN can give a metal moments that are too large, or that the real one lacks, and can choose the wrong order.", "r²SCAN's large moments on Mn made several metals' volumes over 5% too large in our tests."], "caution": "The crystal's structure or ground state is in some doubt; see the notes after the results.", "structure": {"cell": {"a": 3.827, "c": 3.574}, "sites": [["Mn", "1a", 0, 0, 0], ["Mn", "2e", 0, 0.5, 0.5], ["Fe", "1c", 0.5, 0.5, 0]], "relaxed_in": "r²SCAN", "starting_structure": "a calculated one from the Open Quantum Materials Database"}, "values": {"filled_shells": {"Mn 3d": {"electrons_per_atom": 5.7, "centre_eV": -3.16, "lower_mark_eV": -4.7, "upper_mark_eV": -1.1}, "Fe 3d": {"electrons_per_atom": 6.9, "centre_eV": -2.31, "lower_mark_eV": -4.3, "upper_mark_eV": -0.8}}, "states_at_the_fermi_level_per_eV_per_atom": 0.44, "mean_states_per_eV_per_atom_in_ranges_from_the_fermi_level": {"−1.5 to 0 eV": 0.96, "−0.3 to 0 eV": 0.46, "0 to 0.3 eV": 0.56, "0 to 1.5 eV": 1.17}, "shares_at_the_fermi_level_percent": {"Mn 3d": 58, "Fe 3d": 27, "the rest": 15}, "states_at_the_fermi_level_per_eV_per_atom_of_its_element": {"Mn 3d": 0.34, "Fe 3d": 0.48}}, "ground_state": {"method": "r²SCAN", "program": "our DFT code", "energy_above_hull_meV_per_atom": 49, "magnetic_order": "ferrimagnetic"}, "notes_on_the_results": {"notes": ["Within 1.5 eV of the Fermi level the density of states, per eV and atom and averaged over about 0.1 eV, is highest (1.83) at +0.95 eV. It stays above half of that from +0.28 to +1.23 eV. Within 1.5 eV of the Fermi level it is lowest (0.38) at −0.35 eV.", "The remaining notes are on the crystal's structure and ground state.", "The crystal's relaxation began in space group Pm-3m with 4 atoms in the primitive cell, and didn't keep that symmetry.", "A non-collinear magnetic order, of which none was calculated, is likely to be lower."]}, "run_times": {"this_property": ["Our DFT code, r²SCAN single point with density of states (4 atoms, 810 k-points, 5,202-point k-mesh for the density of states, spin-polarised): 75 s on 4 vCPUs (Intel Xeon)."]}}